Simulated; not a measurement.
{"material": "Nb on InAs(110)", "family": "semiconductors under one contact", "design": {"semiconductor": "InAs", "face": "(110)", "contact": "Nb"}, "name": "Nb on InAs(110)", "semiconductor": "InAs", "semiconductor_face": "(110)", "contact": "Nb", "contact_structure": "bcc", "contact_space_group": "Im-3m", "spin": "none, so any magnetic order is left out", "terminating_element": null, "segregated_element": null, "method": "Periodic cells of alternating semiconductor and contact, each with two interfaces and its own orientation of the contact, which takes the strain. The learned potential PET-MAD chose each cell's endings and arrangement. Our DFT code then relaxed all but the semiconductor's middle in r²SCAN (PAW, 480 eV). A barrier joins r²SCAN's Fermi level to the bulk's HSE06 band edges through the electrostatic potential in that middle, with spin–orbit coupling in the valence edge. It and the interface energy are means of the cell's two interfaces. The interface energy is against the bulk semiconductor and the strained contact, whose strain energy is the learned potential's, at the chemical potentials given, which are in the middle of any range that is left free, and against the pure element for any added atoms. That with no reservoir has each cell at the potentials that favour it least, of those that the two crystals allow. A relaxation has settled once its forces are under 0.12 eV/Å and the next step promises under 0.03 eV, or once they are under 0.35 eV/Å and two steps have gained under 0.03 eV.", "check_against_measurements": {"summary": "The calculated electron barriers were compared with 84 published values, for cleanly laid metals and a few silicides on 16 semiconductors, and their difference between two semiconductors under one contact was 0.42 eV off (root mean square), or 0.38 eV without two partly finished cases. Diamond, SiC, GaN and ZnO were then set aside, as their barriers had been 0.6 to 1.2 eV off in separate checks of changing the contact, and on the other eleven it was 0.30 eV off, against 0.58 eV for predicting none, with barriers that were 0.16 eV too low on average, and nearly 0.4 eV on ZnS, ZnTe and CdTe. The difference between two contacts on one III–V crystal was worse than predicting none, and so was that between two nitrides or other such compounds on Si or Ge. On Ge, counting a later comparison, six of the seven contacts that were calculated under 0.35 eV measure 0.49 to 0.60. The ordered alloys, InAs, GaSb, AlSb, AlP, BP, BAs, BeTe, CdSe, the polar faces of CdS, compound contacts on any of these but Si and Ge, hole barriers, interface energies and the effect of changing the face are unchecked.", "properties": {"electron barrier": {"bar": "missed, with an error in a change of 0.42 eV, against a bar of 0.40 and 1.50 for predicting no change, once two partly finished cases are counted", "least_change_taken_as_resolved": "0.45 eV"}}, "failed": {"a barrier's change between two contacts on one III–V crystal": "an error in a change of 0.22 eV, against a bar of 0.40 and 0.17 for predicting no change", "a barrier's change between two nitrides or other such compounds on Si or Ge": "an error in a change of 0.36 eV, against a bar of 0.40 and 0.26 for predicting no change"}}, "notes": ["arsenic's chemical potential is against its layers as r²SCAN relaxed them, which lie much further apart than in grey arsenic", "every interface is clean and at 0 K; the search lets the outer 3 to 4 Å of each crystal mix, which for a reactive metal can take up most or all of the contact, as that may be only 11 Å thick", "the search is short and can miss the lowest arrangement, and the barriers have no image lowering or band bending", "the k-mesh is shifted to leave out the zone's centre, so states at a band's very edge aren't sampled; a negative barrier means that the Fermi level lies in the band, and its size is rough", "VASP supplied the band edges' small steps from the k-mesh to the true extrema, and the spin–orbit shift"], "caution": "Some of these results are doubtful; see the notes after them.", "electron_barrier_eV": -0.27, "hole_barrier_eV": 0.52, "hse06_band_gap_eV": 0.25, "interface_energy_J_per_m2": 0.02, "interface_energy_with_no_reservoir_J_per_m2": 0.16, "values_are": "means over the cells", "cells_without_a_result": 0, "barrier_standard_error_eV": 0.08, "barrier_standard_error_is": "from the 0.14 eV by which such a contact's cells usually scatter", "chemical_potentials_against_the_elements_eV": {"In": -0.39, "As": -0.39, "Nb": 0.0}, "cells": [{"contact_face": "(100)", "contact_strains_percent": [6.8, 0.7], "area_angstrom2": 105.5, "formula": "As53In48Nb72", "electron_barrier_eV": -0.2, "hole_barrier_eV": 0.45, "interface_energy_J_per_m2": -0.15, "k_mesh": [4, 2, 1], "largest_force_eV_per_angstrom": 0.06, "relaxation_settled": true, "thickest_mixed_layer_angstrom": 0.0, "contact_atoms": 72, "contact_atoms_over_3.6_angstrom_from_the_semiconductors": 36, "structure_from_the_learned_potential": {"lattice_angstrom": [[4.319, 6.108, 0.0], [-12.957, 6.108, 0.0], [0.183, 2.111, 39.255]], "species": ["Nb", "Nb", "Nb", "Nb", "Nb", "Nb", "Nb", "Nb", "Nb", "Nb", "Nb", "Nb", "Nb", "Nb", "Nb", "Nb", "Nb", "Nb", "Nb", "Nb", "Nb", "Nb", "Nb", "Nb", "Nb", "Nb", "Nb", "As", "As", "As", "As", "As", "As", "As", "In", "In", "In", "In", "As", "As", "In", "In", "As", "As", "In", "In", "As", "As", "In", "In", "In", "As", "In", "As", "In", "As", "In", "As", "In", "As", "In", "As", "In", "As", "In", "As", "In", "As", "In", "As", "In", "As", "In", "As", "In", "As", "In", "As", "In", "As", "In", "As", "In", "As", "In", "As", "In", "As", "In", "As", "In", "As", "In", "As", "In", "As", "In", "As", "As", "In", "In", "As", "As", "In", "In", "As", "As", "In", "In", "In", "As", "As", "As", "In", "In", "In", "In", "As", "In", "In", "In", "As", "As", "As", "As", "As", "As", "As", "Nb", "Nb", "Nb", "Nb", "Nb", "Nb", "Nb", "Nb", "Nb", "Nb", "Nb", "Nb", "Nb", "Nb", "Nb", "Nb", "Nb", "Nb", "Nb", "Nb", "Nb", "Nb", "Nb", "Nb", "Nb", "Nb", "Nb", "Nb", "Nb", "Nb", "Nb", "Nb", "Nb", "Nb", "Nb", "Nb", "Nb", "Nb", "Nb", "Nb", "Nb", "Nb", "Nb", "Nb", "Nb"], "cartesian_positions_angstrom": [[-2.436, 4.001, -16.426], [1.382, 6.654, -16.429], [-1.996, 7.379, -16.375], [0.916, 3.274, -16.394], [-5.812, 4.71, -16.334], [-12.503, 5.992, -16.34], [-8.674, 8.725, -16.311], [-5.332, 8.082, -16.291], [-9.168, 5.352, -16.274], [-4.375, 2.638, -14.894], [2.854, 4.625, -14.829], [-1.011, 1.914, -14.836], [-0.522, 5.321, -14.792], [-7.25, 6.724, -14.706], [-3.4, 9.488, -14.712], [-10.594, 7.387, -14.715], [-3.931, 6.039, -14.716], [-6.767, 10.105, -14.68], [-2.454, 3.899, -13.341], [-2.019, 7.477, -13.268], [1.434, 6.692, -13.28], [0.934, 3.265, -13.179], [-5.37, 8.135, -13.061], [-5.814, 4.665, -13.068], [-12.525, 6.03, -13.051], [-8.668, 8.744, -13.01], [-9.157, 5.389, -12.97], [-4.342, 2.562, -12.179], [2.781, 4.718, -12.083], [-1.047, 1.979, -12.048], [-7.192, 6.714, -11.935], [-10.641, 7.385, -11.925], [-3.414, 9.384, -11.903], [-6.75, 10.144, -11.857], [-0.656, 5.527, -11.635], [-3.68, 6.076, -11.5], [-10.571, 9.139, -9.665], [-2.172, 3.015, -9.551], [-4.423, 4.564, -9.506], [0.072, 4.436, -9.404], [-7.706, 9.739, -9.272], [-7.111, 3.924, -9.213], [-6.494, 7.836, -7.708], [-2.178, 7.798, -7.685], [-8.504, 12.052, -7.652], [-8.443, 6.026, -7.605], [-10.681, 7.515, -7.572], [-2.075, 1.378, -7.533], [-4.296, 6.267, -7.476], [-0.049, 6.21, -7.463], [-6.478, 9.162, -5.399], [-8.638, 4.581, -5.399], [-6.478, 3.054, -5.399], [-4.319, 4.581, -5.399], [-10.797, 9.162, -5.399], [-8.638, 10.689, -5.399], [-2.16, 3.054, -5.399], [0.0, 4.581, -5.399], [-8.638, 6.108, -3.239], [-6.478, 7.635, -3.239], [-4.319, 6.108, -3.239], [-2.16, 7.635, -3.239], [-12.957, 6.108, -3.239], [-10.797, 7.635, -3.239], [0.0, 6.108, -3.239], [-2.16, 1.527, -3.239], [-6.478, 9.162, -1.08], [-8.638, 4.581, -1.08], [-6.478, 3.054, -1.08], [-4.319, 4.581, -1.08], [2.16, 3.054, -1.08], [-8.638, 10.689, -1.08], [-2.16, 3.054, -1.08], [0.0, 4.581, -1.08], [-8.638, 6.108, 1.08], [-6.478, 7.635, 1.08], [-4.319, 6.108, 1.08], [-2.16, 7.635, 1.08], [-12.957, 6.108, 1.08], [-10.797, 7.635, 1.08], [0.0, 6.108, 1.08], [-2.16, 1.527, 1.08], [-6.478, 9.162, 3.239], [-8.638, 4.581, 3.239], [-6.478, 3.054, 3.239], [-4.319, 4.581, 3.239], [-10.797, 9.162, 3.239], [-8.638, 10.689, 3.239], [-2.16, 3.054, 3.239], [0.0, 4.581, 3.239], [-8.638, 6.108, 5.399], [-6.478, 7.635, 5.399], [-4.319, 6.108, 5.399], [-2.16, 7.635, 5.399], [-12.957, 6.108, 5.399], [-10.797, 7.635, 5.399], [0.0, 6.108, 5.399], [-2.16, 1.527, 5.399], [-8.639, 4.548, 7.525], [2.173, 3.112, 7.521], [-2.175, 9.128, 7.538], [-4.327, 4.574, 7.556], [-0.019, 4.593, 7.552], [-2.153, 3.026, 7.559], [-6.503, 9.118, 7.588], [-8.629, 10.741, 7.663], [-10.732, 7.527, 9.596], [-0.047, 6.243, 9.622], [-4.33, 6.084, 9.754], [-8.576, 5.928, 9.79], [-2.216, 7.746, 9.815], [-2.192, 1.601, 9.816], [-6.489, 7.7, 9.876], [-8.648, 12.187, 9.933], [-6.452, 4.054, 11.107], [-6.141, 10.088, 11.179], [-2.866, 3.844, 11.259], [-0.16, 4.321, 11.471], [-10.758, 9.001, 11.704], [-8.69, 11.026, 12.784], [1.208, 5.62, 13.234], [-8.99, 7.324, 13.729], [-5.652, 6.711, 13.764], [-6.147, 3.346, 13.771], [-2.827, 2.633, 13.761], [-2.28, 6.112, 13.786], [-5.164, 10.078, 13.794], [0.606, 1.928, 13.793], [-0.835, 4.05, 14.695], [-10.344, 9.389, 14.764], [-4.213, 4.741, 14.838], [-7.085, 8.699, 14.838], [-7.575, 5.368, 14.842], [-10.938, 5.998, 14.845], [-3.749, 8.073, 14.867], [-0.445, 7.506, 14.938], [-1.32, 0.728, 14.943], [1.074, 5.366, 16.39], [-8.523, 10.79, 16.408], [-9.041, 7.394, 16.485], [-2.732, 2.727, 16.497], [0.632, 2.017, 16.492], [-5.665, 6.743, 16.532], [-5.198, 10.115, 16.544], [-2.284, 6.06, 16.535], [-6.141, 3.369, 16.543], [-10.424, 9.471, 18.03], [-0.794, 4.045, 18.028], [-10.95, 6.046, 18.068], [-7.11, 8.782, 18.086], [-1.324, 0.627, 18.05], [-7.586, 5.392, 18.102], [-4.194, 4.716, 18.083], [-0.348, 7.427, 18.08], [-3.74, 8.119, 18.111], [-2.264, 6.08, 19.688], [-2.739, 2.671, 19.675], [1.1, 5.377, 19.658], [-5.648, 6.773, 19.728], [-6.123, 3.377, 19.716], [-9.002, 7.436, 19.722], [-5.172, 10.166, 19.737], [0.618, 1.987, 19.679], [-8.517, 10.817, 19.692], [-3.725, 8.15, 21.292], [-4.191, 4.736, 21.243], [-0.345, 7.432, 21.236], [-7.078, 8.818, 21.32], [-7.558, 5.431, 21.316], [-10.417, 9.459, 21.279], [-10.9, 6.085, 21.312], [-0.807, 4.024, 21.23], [-1.292, 0.629, 21.25]]}, "structure_relaxed_in_r2scan": {"lattice_angstrom": [[4.319, 6.108, 0.0], [-12.957, 6.108, 0.0], [0.191, 2.107, 39.232]], "species": ["Nb", "Nb", "Nb", "Nb", "Nb", "Nb", "Nb", "Nb", "Nb", "Nb", "Nb", "Nb", "Nb", "Nb", "Nb", "Nb", "Nb", "Nb", "Nb", "Nb", "Nb", "Nb", "Nb", "Nb", "Nb", "Nb", "Nb", "As", "As", "As", "As", "As", "As", "As", "In", "In", "In", "In", "As", "As", "In", "In", "As", "As", "In", "In", "As", "As", "In", "In", "In", "As", "In", "As", "In", "As", "In", "As", "In", "As", "In", "As", "In", "As", "In", "As", "In", "As", "In", "As", "In", "As", "In", "As", "In", "As", "In", "As", "In", "As", "In", "As", "In", "As", "In", "As", "In", "As", "In", "As", "In", "As", "In", "As", "In", "As", "In", "As", "As", "In", "In", "As", "As", "In", "In", "As", "As", "In", "In", "In", "As", "As", "As", "In", "In", "In", "In", "As", "In", "In", "In", "As", "As", "As", "As", "As", "As", "As", "Nb", "Nb", "Nb", "Nb", "Nb", "Nb", "Nb", "Nb", "Nb", "Nb", "Nb", "Nb", "Nb", "Nb", "Nb", "Nb", "Nb", "Nb", "Nb", "Nb", "Nb", "Nb", "Nb", "Nb", "Nb", "Nb", "Nb", "Nb", "Nb", "Nb", "Nb", "Nb", "Nb", "Nb", "Nb", "Nb", "Nb", "Nb", "Nb", "Nb", "Nb", "Nb", "Nb", "Nb", "Nb"], "cartesian_positions_angstrom": [[-2.439, 4.024, -16.411], [1.369, 6.655, -16.424], [-2.022, 7.365, -16.382], [0.902, 3.268, -16.392], [-5.827, 4.697, -16.351], [-12.507, 5.989, -16.372], [-8.686, 8.707, -16.336], [-5.348, 8.073, -16.317], [-9.184, 5.336, -16.311], [-4.396, 2.628, -14.906], [2.849, 4.632, -14.857], [-1.007, 1.926, -14.85], [-0.532, 5.33, -14.787], [-7.277, 6.705, -14.743], [-3.438, 9.446, -14.734], [-10.613, 7.363, -14.742], [-3.933, 6.04, -14.724], [-6.786, 10.086, -14.719], [-2.462, 3.911, -13.358], [-2.008, 7.455, -13.269], [1.422, 6.725, -13.299], [0.917, 3.254, -13.222], [-5.385, 8.111, -13.09], [-5.848, 4.633, -13.162], [-12.559, 6.015, -13.08], [-8.703, 8.732, -13.029], [-9.165, 5.368, -12.999], [-4.356, 2.591, -12.191], [2.726, 4.727, -12.12], [-1.042, 2.013, -12.03], [-7.186, 6.672, -11.973], [-10.65, 7.35, -11.947], [-3.418, 9.343, -11.897], [-6.791, 10.122, -11.905], [-0.643, 5.474, -11.653], [-3.732, 6.012, -11.562], [-10.534, 9.009, -9.698], [-2.168, 3.091, -9.452], [-4.415, 4.604, -9.478], [0.122, 4.416, -9.418], [-7.761, 9.794, -9.347], [-7.1, 3.936, -9.253], [-6.496, 7.89, -7.734], [-2.167, 7.821, -7.686], [-8.464, 12.051, -7.662], [-8.412, 6.028, -7.622], [-10.671, 7.489, -7.512], [-2.062, 1.356, -7.511], [-4.307, 6.307, -7.469], [-0.056, 6.203, -7.49], [-6.478, 9.162, -5.399], [-8.638, 4.581, -5.399], [-6.478, 3.054, -5.399], [-4.319, 4.581, -5.399], [-10.797, 9.162, -5.399], [-8.638, 10.689, -5.399], [-2.16, 3.054, -5.399], [0.0, 4.581, -5.399], [-8.638, 6.108, -3.239], [-6.478, 7.635, -3.239], [-4.319, 6.108, -3.239], [-2.16, 7.635, -3.239], [-12.957, 6.108, -3.239], [-10.797, 7.635, -3.239], [0.0, 6.108, -3.239], [-2.16, 1.527, -3.239], [-6.478, 9.162, -1.08], [-8.638, 4.581, -1.08], [-6.478, 3.054, -1.08], [-4.319, 4.581, -1.08], [2.16, 3.054, -1.08], [-8.638, 10.689, -1.08], [-2.16, 3.054, -1.08], [0.0, 4.581, -1.08], [-8.638, 6.108, 1.08], [-6.478, 7.635, 1.08], [-4.319, 6.108, 1.08], [-2.16, 7.635, 1.08], [-12.957, 6.108, 1.08], [-10.797, 7.635, 1.08], [0.0, 6.108, 1.08], [-2.16, 1.527, 1.08], [-6.478, 9.162, 3.239], [-8.638, 4.581, 3.239], [-6.478, 3.054, 3.239], [-4.319, 4.581, 3.239], [-10.797, 9.162, 3.239], [-8.638, 10.689, 3.239], [-2.16, 3.054, 3.239], [0.0, 4.581, 3.239], [-8.638, 6.108, 5.399], [-6.478, 7.635, 5.399], [-4.319, 6.108, 5.399], [-2.16, 7.635, 5.399], [-12.957, 6.108, 5.399], [-10.797, 7.635, 5.399], [0.0, 6.108, 5.399], [-2.16, 1.527, 5.399], [-8.645, 4.56, 7.523], [2.167, 3.106, 7.536], [-2.184, 9.126, 7.556], [-4.339, 4.58, 7.55], [-0.015, 4.612, 7.556], [-2.158, 3.042, 7.555], [-6.488, 9.101, 7.612], [-8.624, 10.734, 7.656], [-10.724, 7.53, 9.617], [-0.046, 6.27, 9.642], [-4.315, 6.057, 9.799], [-8.585, 5.936, 9.814], [-2.225, 7.748, 9.827], [-2.183, 1.622, 9.801], [-6.478, 7.674, 9.896], [-8.663, 12.201, 9.956], [-6.522, 4.077, 11.126], [-6.148, 10.109, 11.159], [-2.85, 3.837, 11.288], [-0.149, 4.352, 11.466], [-10.742, 9.094, 11.677], [-8.695, 11.002, 12.882], [1.197, 5.593, 13.289], [-8.961, 7.356, 13.687], [-5.626, 6.706, 13.724], [-6.126, 3.347, 13.763], [-2.805, 2.605, 13.746], [-2.244, 6.096, 13.778], [-5.169, 10.099, 13.771], [0.628, 1.943, 13.789], [-0.83, 4.034, 14.747], [-10.362, 9.381, 14.815], [-4.185, 4.736, 14.842], [-7.067, 8.708, 14.832], [-7.559, 5.365, 14.836], [-10.897, 6.025, 14.849], [-3.741, 8.082, 14.853], [-0.43, 7.492, 14.952], [-1.297, 0.727, 14.939], [1.073, 5.374, 16.381], [-8.515, 10.799, 16.36], [-9.006, 7.397, 16.47], [-2.755, 2.706, 16.507], [0.631, 2.004, 16.505], [-5.646, 6.738, 16.518], [-5.188, 10.119, 16.519], [-2.287, 6.067, 16.533], [-6.142, 3.366, 16.533], [-10.41, 9.478, 18.008], [-0.808, 4.039, 18.033], [-10.951, 6.036, 18.056], [-7.106, 8.785, 18.06], [-1.335, 0.617, 18.059], [-7.584, 5.396, 18.086], [-4.205, 4.718, 18.087], [-0.368, 7.431, 18.078], [-3.742, 8.12, 18.101], [-2.274, 6.066, 19.683], [-2.754, 2.686, 19.69], [1.089, 5.366, 19.632], [-5.659, 6.765, 19.712], [-6.142, 3.383, 19.694], [-9.0, 7.431, 19.684], [-5.181, 10.165, 19.702], [0.611, 1.99, 19.659], [-8.529, 10.81, 19.652], [-3.728, 8.14, 21.282], [-4.206, 4.732, 21.227], [-0.362, 7.435, 21.222], [-7.084, 8.8, 21.286], [-7.577, 5.422, 21.267], [-10.421, 9.436, 21.234], [-10.911, 6.077, 21.27], [-0.806, 4.02, 21.202], [-1.298, 0.623, 21.228]]}}, {"contact_face": "(100)", "contact_strains_percent": [6.8, 0.7], "area_angstrom2": 105.5, "formula": "As46In42Nb72", "electron_barrier_eV": -0.23, "hole_barrier_eV": 0.47, "interface_energy_J_per_m2": -0.12, "depth_of_the_deepest_atom_whose_bonding_differs_from_the_bulks_angstrom": 4.2, "k_mesh": [4, 4, 1], "largest_force_eV_per_angstrom": 0.094, "relaxation_settled": true, "thickest_mixed_layer_angstrom": 0.0, "contact_atoms": 72, "contact_atoms_over_3.6_angstrom_from_the_semiconductors": 36, "structure_from_the_learned_potential": {"lattice_angstrom": [[8.638, 6.108, 0.0], [-8.638, 6.108, 0.0], [4.011, -3.132, 35.998]], "species": ["Nb", "Nb", "Nb", "Nb", "Nb", "Nb", "Nb", "Nb", "Nb", "Nb", "Nb", "Nb", "Nb", "Nb", "Nb", "Nb", "Nb", "Nb", "Nb", "Nb", "Nb", "Nb", "Nb", "Nb", "Nb", "Nb", "Nb", "As", "As", "As", "As", "As", "As", "As", "In", "In", "In", "In", "In", "As", "In", "As", "In", "As", "In", "In", "As", "In", "As", "In", "As", "In", "As", "In", "As", "In", "As", "In", "As", "In", "As", "In", "As", "In", "As", "In", "As", "In", "As", "In", "As", "In", "As", "In", "As", "In", "As", "In", "As", "In", "As", "In", "As", "In", "As", "In", "As", "In", "As", "In", "As", "In", "As", "In", "As", "As", "In", "In", "In", "As", "As", "In", "As", "In", "In", "In", "In", "In", "As", "As", "As", "As", "As", "As", "As", "Nb", "Nb", "Nb", "Nb", "Nb", "Nb", "Nb", "Nb", "Nb", "Nb", "Nb", "Nb", "Nb", "Nb", "Nb", "Nb", "Nb", "Nb", "Nb", "Nb", "Nb", "Nb", "Nb", "Nb", "Nb", "Nb", "Nb", "Nb", "Nb", "Nb", "Nb", "Nb", "Nb", "Nb", "Nb", "Nb", "Nb", "Nb", "Nb", "Nb", "Nb", "Nb", "Nb", "Nb", "Nb"], "cartesian_positions_angstrom": [[-0.074, 1.113, -15.625], [1.852, 3.825, -15.612], [-5.832, 5.188, -15.615], [-2.964, 3.168, -15.61], [-3.918, 7.891, -15.598], [-1.051, 5.872, -15.595], [3.761, 6.551, -15.577], [0.878, 8.58, -15.585], [-1.998, 10.617, -15.576], [-0.538, 3.521, -14.08], [0.407, 10.972, -14.038], [4.272, 4.192, -14.021], [3.298, 8.941, -14.03], [-1.506, 8.256, -14.018], [6.173, 6.911, -14.022], [1.377, 6.235, -14.004], [-6.317, 7.602, -13.994], [-3.401, 5.534, -13.968], [-5.866, 5.244, -12.502], [-3.902, 7.926, -12.455], [-0.097, 1.14, -12.435], [1.879, 3.899, -12.414], [-2.862, 3.15, -12.389], [-0.979, 5.876, -12.364], [3.808, 6.58, -12.271], [0.891, 8.658, -12.257], [-1.968, 10.62, -12.238], [-0.435, 3.462, -11.335], [3.421, 9.08, -11.295], [-1.56, 8.181, -11.274], [1.389, 6.205, -11.267], [6.206, 6.92, -11.262], [4.221, 4.126, -11.25], [0.473, 11.106, -11.243], [-3.635, 5.539, -10.555], [-6.229, 7.622, -10.517], [1.333, 8.477, -9.478], [-2.093, 10.267, -9.118], [-1.654, 4.025, -8.948], [-6.508, 7.519, -7.79], [4.513, 5.94, -7.736], [-2.132, 1.712, -7.67], [-0.094, 12.125, -7.67], [-2.176, 7.88, -7.649], [-4.222, 6.149, -7.592], [-0.211, 6.06, -7.54], [2.167, 7.327, -7.366], [-2.16, 9.162, -5.399], [-4.319, 4.581, -5.399], [2.16, 3.054, -5.399], [0.0, 10.689, -5.399], [2.16, 9.162, -5.399], [0.0, 4.581, -5.399], [-2.16, 3.054, -5.399], [4.319, 4.581, -5.399], [-8.638, 6.108, -3.239], [-2.16, 7.635, -3.239], [4.319, 6.108, -3.239], [2.16, 1.527, -3.239], [-4.319, 6.108, -3.239], [2.16, 7.635, -3.239], [0.0, 6.108, -3.239], [-2.16, 1.527, -3.239], [2.16, 3.054, -1.08], [0.0, 10.689, -1.08], [-2.16, 3.054, -1.08], [4.319, 4.581, -1.08], [-2.16, 9.162, -1.08], [-4.319, 4.581, -1.08], [2.16, 9.162, -1.08], [0.0, 4.581, -1.08], [4.319, 6.108, 1.08], [-6.478, 7.635, 1.08], [0.0, 6.108, 1.08], [-2.16, 1.527, 1.08], [-8.638, 6.108, 1.08], [-2.16, 7.635, 1.08], [-4.319, 6.108, 1.08], [2.16, 7.635, 1.08], [-2.16, 3.054, 3.239], [4.319, 4.581, 3.239], [2.16, 9.162, 3.239], [0.0, 4.581, 3.239], [2.16, 3.054, 3.239], [0.0, 10.689, 3.239], [-2.16, 9.162, 3.239], [-4.319, 4.581, 3.239], [0.0, 6.108, 5.399], [-2.16, 1.527, 5.399], [-4.319, 6.108, 5.399], [2.16, 7.635, 5.399], [4.319, 6.108, 5.399], [-6.478, 7.635, 5.399], [0.0, 0.0, 5.399], [-2.16, 7.635, 5.399], [-0.041, 10.594, 7.551], [-2.298, 9.144, 7.572], [2.25, 3.113, 7.567], [2.282, 9.184, 7.595], [4.304, 4.845, 7.66], [-4.214, 4.714, 7.666], [-2.154, 2.84, 7.702], [-0.035, 4.494, 7.762], [-3.941, 7.138, 8.879], [3.947, 7.238, 9.095], [7.304, 6.149, 9.214], [0.072, 4.663, 10.503], [2.657, 2.547, 10.535], [-1.002, 9.386, 11.18], [-4.807, 3.95, 11.219], [1.823, 7.248, 11.221], [-7.644, 6.095, 11.226], [4.732, 5.216, 11.241], [-1.907, 2.052, 11.272], [-2.835, 6.615, 11.315], [4.293, 7.657, 12.192], [7.171, 5.677, 12.194], [1.412, 9.729, 12.194], [-3.344, 9.022, 12.331], [-5.266, 6.282, 12.335], [-0.515, 7.064, 12.362], [-2.474, 4.3, 12.407], [2.388, 4.954, 12.43], [0.414, 2.272, 12.462], [2.882, 2.58, 13.93], [-0.981, 9.391, 13.95], [-0.036, 4.657, 13.956], [-4.833, 3.961, 13.976], [1.908, 7.355, 13.982], [-7.698, 5.994, 13.977], [4.776, 5.314, 13.986], [-1.95, 1.915, 14.026], [-2.908, 6.682, 14.052], [7.187, 5.66, 15.531], [1.427, 9.74, 15.526], [4.303, 7.701, 15.536], [-3.376, 9.064, 15.562], [2.39, 4.982, 15.568], [-5.298, 6.362, 15.566], [-0.477, 7.022, 15.573], [0.482, 2.281, 15.578], [-2.399, 4.311, 15.588], [4.822, 5.36, 17.186], [-1.902, 1.96, 17.192], [0.03, 4.682, 17.196], [-0.936, 9.439, 17.186], [-7.663, 6.036, 17.18], [2.899, 2.652, 17.191], [1.944, 7.403, 17.185], [-4.78, 4.0, 17.183], [-2.852, 6.723, 17.202], [-3.297, 9.146, 18.777], [7.257, 5.741, 18.768], [0.541, 2.356, 18.773], [-0.408, 7.11, 18.778], [1.499, 9.819, 18.76], [-5.223, 6.43, 18.76], [2.462, 5.072, 18.779], [4.372, 7.779, 18.765], [-2.332, 4.385, 18.771]]}, "structure_relaxed_in_r2scan": {"lattice_angstrom": [[8.638, 6.108, 0.0], [-8.638, 6.108, 0.0], [4.079, -3.18, 35.905]], "species": ["Nb", "Nb", "Nb", "Nb", "Nb", "Nb", "Nb", "Nb", "Nb", "Nb", "Nb", "Nb", "Nb", "Nb", "Nb", "Nb", "Nb", "Nb", "Nb", "Nb", "Nb", "Nb", "Nb", "Nb", "Nb", "Nb", "Nb", "As", "As", "As", "As", "As", "As", "As", "In", "In", "In", "In", "In", "As", "In", "As", "In", "As", "In", "In", "As", "In", "As", "In", "As", "In", "As", "In", "As", "In", "As", "In", "As", "In", "As", "In", "As", "In", "As", "In", "As", "In", "As", "In", "As", "In", "As", "In", "As", "In", "As", "In", "As", "In", "As", "In", "As", "In", "As", "In", "As", "In", "As", "In", "As", "In", "As", "In", "As", "As", "In", "In", "In", "As", "As", "In", "As", "In", "In", "In", "In", "In", "As", "As", "As", "As", "As", "As", "As", "Nb", "Nb", "Nb", "Nb", "Nb", "Nb", "Nb", "Nb", "Nb", "Nb", "Nb", "Nb", "Nb", "Nb", "Nb", "Nb", "Nb", "Nb", "Nb", "Nb", "Nb", "Nb", "Nb", "Nb", "Nb", "Nb", "Nb", "Nb", "Nb", "Nb", "Nb", "Nb", "Nb", "Nb", "Nb", "Nb", "Nb", "Nb", "Nb", "Nb", "Nb", "Nb", "Nb", "Nb", "Nb"], "cartesian_positions_angstrom": [[-0.078, 1.15, -15.576], [1.85, 3.843, -15.56], [-5.82, 5.228, -15.57], [-2.966, 3.182, -15.57], [-3.928, 7.894, -15.551], [-1.073, 5.887, -15.538], [3.748, 6.568, -15.541], [0.867, 8.584, -15.546], [-2.009, 10.637, -15.556], [-0.558, 3.521, -14.018], [0.399, 10.989, -14.06], [4.252, 4.205, -13.996], [3.304, 8.938, -14.001], [-1.513, 8.266, -13.994], [6.156, 6.917, -13.995], [1.374, 6.222, -13.968], [-6.307, 7.61, -13.927], [-3.411, 5.541, -13.911], [-5.857, 5.207, -12.508], [-3.865, 7.944, -12.434], [-0.119, 1.151, -12.425], [1.852, 3.934, -12.368], [-2.902, 3.13, -12.357], [-0.978, 5.883, -12.346], [3.77, 6.584, -12.228], [0.892, 8.643, -12.227], [-1.98, 10.622, -12.229], [-0.466, 3.467, -11.29], [3.356, 9.048, -11.247], [-1.519, 8.19, -11.233], [1.368, 6.272, -11.179], [6.176, 6.892, -11.225], [4.199, 4.12, -11.224], [0.456, 11.104, -11.318], [-3.618, 5.548, -10.602], [-6.217, 7.602, -10.609], [0.965, 9.124, -9.221], [-2.242, 10.299, -9.068], [-1.642, 4.047, -8.919], [-6.49, 7.545, -7.863], [4.491, 6.032, -7.711], [-2.072, 1.68, -7.662], [-0.008, 12.058, -7.695], [-2.134, 7.865, -7.659], [-4.217, 6.174, -7.605], [-0.107, 6.074, -7.588], [2.179, 7.463, -7.502], [-2.16, 9.162, -5.399], [-4.319, 4.581, -5.399], [2.16, 3.054, -5.399], [0.0, 10.689, -5.399], [2.16, 9.162, -5.399], [0.0, 4.581, -5.399], [-2.16, 3.054, -5.399], [4.319, 4.581, -5.399], [-8.638, 6.108, -3.239], [-2.16, 7.635, -3.239], [4.319, 6.108, -3.239], [2.16, 1.527, -3.239], [-4.319, 6.108, -3.239], [2.16, 7.635, -3.239], [0.0, 6.108, -3.239], [-2.16, 1.527, -3.239], [2.16, 3.054, -1.08], [0.0, 10.689, -1.08], [-2.16, 3.054, -1.08], [4.319, 4.581, -1.08], [-2.16, 9.162, -1.08], [-4.319, 4.581, -1.08], [2.16, 9.162, -1.08], [0.0, 4.581, -1.08], [4.319, 6.108, 1.08], [-6.478, 7.635, 1.08], [0.0, 6.108, 1.08], [-2.16, 1.527, 1.08], [-8.638, 6.108, 1.08], [-2.16, 7.635, 1.08], [-4.319, 6.108, 1.08], [2.16, 7.635, 1.08], [-2.16, 3.054, 3.239], [4.319, 4.581, 3.239], [2.16, 9.162, 3.239], [0.0, 4.581, 3.239], [2.16, 3.054, 3.239], [0.0, 10.689, 3.239], [-2.16, 9.162, 3.239], [-4.319, 4.581, 3.239], [0.0, 6.108, 5.399], [-2.16, 1.527, 5.399], [-4.319, 6.108, 5.399], [2.16, 7.635, 5.399], [4.319, 6.108, 5.399], [-6.478, 7.635, 5.399], [0.0, 0.0, 5.399], [-2.16, 7.635, 5.399], [-0.043, 10.595, 7.55], [-2.293, 9.148, 7.578], [2.228, 3.136, 7.609], [2.275, 9.214, 7.594], [4.307, 4.839, 7.67], [-4.232, 4.734, 7.668], [-2.182, 2.864, 7.718], [-0.054, 4.509, 7.832], [-3.948, 7.174, 8.874], [3.959, 7.262, 9.084], [7.234, 6.18, 9.179], [0.083, 4.642, 10.585], [2.688, 2.586, 10.61], [-1.002, 9.417, 11.151], [-4.834, 3.933, 11.2], [1.82, 7.268, 11.206], [-7.643, 6.092, 11.233], [4.736, 5.235, 11.223], [-1.922, 2.048, 11.295], [-2.851, 6.638, 11.285], [4.292, 7.671, 12.22], [7.162, 5.692, 12.182], [1.401, 9.736, 12.21], [-3.345, 9.044, 12.347], [-5.272, 6.279, 12.343], [-0.525, 7.083, 12.356], [-2.49, 4.31, 12.385], [2.398, 4.986, 12.433], [0.406, 2.253, 12.471], [2.858, 2.598, 13.9], [-0.984, 9.391, 13.942], [-0.039, 4.664, 13.911], [-4.841, 3.972, 13.973], [1.881, 7.369, 13.971], [-7.708, 5.995, 13.986], [4.76, 5.324, 13.981], [-1.964, 1.934, 14.033], [-2.918, 6.683, 14.009], [7.174, 5.653, 15.53], [1.415, 9.74, 15.511], [4.294, 7.704, 15.536], [-3.391, 9.055, 15.524], [2.36, 4.979, 15.538], [-5.305, 6.362, 15.546], [-0.492, 7.019, 15.545], [0.47, 2.304, 15.549], [-2.395, 4.317, 15.554], [4.844, 5.348, 17.136], [-1.896, 1.948, 17.173], [0.027, 4.681, 17.174], [-0.926, 9.443, 17.144], [-7.652, 6.026, 17.142], [2.907, 2.65, 17.158], [1.945, 7.406, 17.143], [-4.78, 3.993, 17.158], [-2.844, 6.712, 17.161], [-3.252, 9.141, 18.736], [7.3, 5.712, 18.74], [0.589, 2.342, 18.727], [-0.371, 7.101, 18.74], [1.531, 9.802, 18.72], [-5.17, 6.417, 18.727], [2.51, 5.06, 18.728], [4.401, 7.765, 18.732], [-2.298, 4.381, 18.732]]}}, {"contact_face": "(110)", "contact_strains_percent": [6.2, -0.9], "area_angstrom2": 105.5, "formula": "As56In51Nb77", "electron_barrier_eV": -0.4, "hole_barrier_eV": 0.65, "interface_energy_J_per_m2": 0.33, "rough_electron_barriers_at_the_semiconductors_upper_and_lower_faces_from_the_field_in_its_middle_eV": [-0.54, -0.26], "k_mesh": [4, 2, 1], "largest_force_eV_per_angstrom": 0.115, "relaxation_settled": true, "thickest_mixed_layer_angstrom": 0.8, "contact_atoms": 77, "contact_atoms_over_3.6_angstrom_from_the_semiconductors": 43, "structure_from_the_learned_potential": {"lattice_angstrom": [[4.319, 6.108, 0.0], [-12.957, 6.108, 0.0], [5.026, 1.334, 41.017]], "species": ["Nb", "Nb", "Nb", "Nb", "Nb", "Nb", "Nb", "Nb", "Nb", "Nb", "Nb", "Nb", "Nb", "Nb", "Nb", "Nb", "Nb", "Nb", "Nb", "Nb", "Nb", "Nb", "Nb", "Nb", "Nb", "Nb", "As", "As", "As", "As", "As", "As", "As", "As", "Nb", "Nb", "In", "In", "In", "In", "In", "As", "As", "In", "In", "In", "As", "As", "In", "In", "As", "In", "As", "As", "As", "In", "In", "In", "As", "In", "As", "In", "As", "In", "As", "In", "As", "In", "As", "In", "As", "In", "As", "In", "As", "In", "As", "In", "As", "In", "As", "In", "As", "In", "As", "In", "As", "In", "As", "In", "As", "In", "As", "In", "As", "In", "As", "In", "As", "In", "As", "In", "As", "In", "As", "As", "In", "In", "In", "As", "In", "As", "As", "In", "As", "As", "As", "As", "In", "In", "In", "In", "In", "In", "In", "In", "As", "As", "As", "As", "As", "As", "Nb", "Nb", "Nb", "Nb", "Nb", "Nb", "Nb", "Nb", "Nb", "In", "Nb", "As", "As", "Nb", "Nb", "Nb", "Nb", "Nb", "Nb", "Nb", "Nb", "Nb", "Nb", "Nb", "Nb", "Nb", "Nb", "Nb", "Nb", "Nb", "Nb", "Nb", "Nb", "Nb", "Nb", "Nb", "Nb", "Nb", "Nb", "Nb", "Nb", "Nb", "Nb", "Nb", "Nb", "Nb", "Nb", "Nb", "Nb", "Nb", "Nb", "Nb"], "cartesian_positions_angstrom": [[0.653, 6.93, -17.5], [-2.346, 6.384, -17.498], [0.048, 4.038, -17.454], [-4.689, 8.747, -17.504], [-6.029, 3.142, -17.509], [-8.33, 5.457, -17.441], [3.08, 4.477, -17.404], [-5.34, 5.937, -17.446], [-7.647, 8.269, -17.403], [-2.992, 3.596, -17.403], [-0.618, 1.245, -17.366], [-6.974, 11.102, -17.379], [-10.604, 7.782, -17.315], [1.844, 5.725, -15.326], [-0.622, 8.179, -15.338], [-1.103, 5.269, -15.236], [-3.498, 7.53, -15.247], [-6.507, 7.075, -15.171], [-7.208, 4.267, -15.17], [-5.829, 9.886, -15.147], [1.267, 2.96, -15.067], [-9.472, 6.619, -15.031], [-1.783, 2.458, -15.06], [-8.751, 9.436, -14.986], [-4.177, 4.786, -15.028], [-12.499, 6.212, -14.996], [0.746, 7.081, -13.492], [-4.232, 8.959, -13.258], [2.726, 4.548, -13.205], [-2.314, 6.346, -13.186], [-5.911, 5.434, -13.148], [-6.737, 11.274, -13.14], [-0.082, 1.87, -13.072], [-2.655, 3.89, -13.069], [-0.032, 4.49, -12.883], [-8.457, 5.329, -12.727], [-7.148, 8.322, -12.564], [-10.249, 7.921, -12.391], [-4.439, 6.795, -11.211], [3.058, 6.486, -11.108], [-0.538, 7.178, -11.044], [-8.546, 4.715, -10.036], [-0.009, 4.547, -10.015], [-6.349, 9.181, -9.868], [-10.69, 9.104, -9.78], [-2.192, 2.933, -9.777], [-8.604, 10.761, -9.664], [-4.231, 4.635, -9.593], [-6.432, 3.14, -9.628], [-8.618, 6.078, -7.665], [-6.488, 7.694, -7.64], [0.009, 6.059, -7.604], [-10.788, 7.633, -7.587], [-2.147, 7.624, -7.533], [-2.155, 1.508, -7.526], [-8.621, 12.224, -7.495], [-4.337, 6.162, -7.466], [-6.478, 9.162, -5.399], [-8.638, 4.581, -5.399], [-6.478, 3.054, -5.399], [-4.319, 4.581, -5.399], [-10.797, 9.162, -5.399], [-8.638, 10.689, -5.399], [-2.16, 3.054, -5.399], [0.0, 4.581, -5.399], [-8.638, 6.108, -3.239], [-6.478, 7.635, -3.239], [-4.319, 6.108, -3.239], [-2.16, 7.635, -3.239], [-12.957, 6.108, -3.239], [-10.797, 7.635, -3.239], [0.0, 6.108, -3.239], [-2.16, 1.527, -3.239], [-6.478, 9.162, -1.08], [-8.638, 4.581, -1.08], [-6.478, 3.054, -1.08], [-4.319, 4.581, -1.08], [2.16, 3.054, -1.08], [-8.638, 10.689, -1.08], [-2.16, 3.054, -1.08], [0.0, 4.581, -1.08], [-8.638, 6.108, 1.08], [-6.478, 7.635, 1.08], [-4.319, 6.108, 1.08], [-2.16, 7.635, 1.08], [-12.957, 6.108, 1.08], [-10.797, 7.635, 1.08], [0.0, 6.108, 1.08], [-2.16, 1.527, 1.08], [-6.478, 9.162, 3.239], [-8.638, 4.581, 3.239], [-6.478, 3.054, 3.239], [-4.319, 4.581, 3.239], [-10.797, 9.162, 3.239], [-8.638, 10.689, 3.239], [-2.16, 3.054, 3.239], [0.0, 4.581, 3.239], [-8.638, 6.108, 5.399], [-6.478, 7.635, 5.399], [-4.319, 6.108, 5.399], [-2.16, 7.635, 5.399], [-12.957, 6.108, 5.399], [-10.797, 7.635, 5.399], [0.0, 6.108, 5.399], [-2.16, 1.527, 5.399], [0.068, 4.477, 7.449], [-2.186, 3.168, 7.443], [-6.436, 3.104, 7.491], [-6.572, 9.19, 7.511], [-8.657, 4.487, 7.546], [-10.722, 9.084, 7.587], [-4.333, 4.681, 7.654], [-8.677, 10.743, 7.663], [0.084, 6.071, 9.464], [-2.167, 1.614, 9.529], [-2.075, 7.582, 9.563], [-6.639, 7.663, 9.677], [-10.742, 7.437, 9.73], [-8.594, 5.905, 9.723], [-4.391, 6.26, 9.83], [4.23, 6.09, 9.918], [-1.518, 8.493, 11.944], [-2.659, 2.531, 11.928], [0.685, 5.315, 12.053], [-10.219, 8.42, 12.094], [-7.191, 8.597, 12.091], [3.396, 5.141, 12.324], [-2.359, 5.322, 12.376], [-5.126, 5.248, 12.384], [-8.223, 5.19, 12.424], [0.015, 2.586, 12.596], [-4.41, 8.34, 12.515], [-6.23, 6.626, 14.267], [-1.47, 1.064, 14.28], [-6.949, 3.712, 14.251], [-3.912, 3.922, 14.253], [-3.313, 6.847, 14.299], [-8.68, 9.345, 14.441], [-0.979, 4.281, 14.398], [-5.573, 9.598, 14.401], [-9.139, 6.378, 14.441], [-0.3, 7.191, 14.495], [1.374, 2.098, 14.698], [-11.669, 5.609, 14.715], [1.873, 4.658, 15.065], [-5.073, 5.237, 16.552], [-2.787, 2.698, 16.584], [-8.005, 4.865, 16.64], [-7.353, 7.673, 16.685], [-4.4, 8.117, 16.621], [-2.142, 5.604, 16.629], [-0.455, 0.261, 16.697], [-1.498, 8.562, 16.701], [0.129, 3.175, 16.813], [-10.382, 7.04, 16.9], [-6.696, 10.367, 16.898], [0.808, 6.052, 16.943], [-9.772, 9.716, 17.083], [-3.954, 4.001, 18.905], [-3.28, 6.82, 18.916], [-6.2, 6.365, 18.958], [-6.907, 3.574, 18.961], [-5.515, 9.144, 19.067], [-8.495, 8.622, 19.159], [1.338, 2.041, 19.101], [-9.189, 5.846, 19.055], [-7.932, 11.47, 19.095], [1.999, 4.89, 19.142], [-1.02, 4.427, 18.967], [-1.68, 1.605, 18.982], [-0.366, 7.32, 19.009], [-5.104, 5.164, 21.26], [-4.42, 7.963, 21.315], [-7.384, 7.486, 21.354], [-8.046, 4.669, 21.325], [-6.716, 10.3, 21.376], [-9.747, 9.839, 21.38], [0.177, 3.271, 21.279], [-10.387, 7.008, 21.344], [-0.468, 0.443, 21.307], [0.837, 6.105, 21.318], [-2.156, 5.634, 21.257], [-2.816, 2.811, 21.228], [-1.461, 8.451, 21.271]]}, "structure_relaxed_in_r2scan": {"lattice_angstrom": [[4.319, 6.108, 0.0], [-12.957, 6.108, 0.0], [5.026, 1.322, 40.899]], "species": ["Nb", "Nb", "Nb", "Nb", "Nb", "Nb", "Nb", "Nb", "Nb", "Nb", "Nb", "Nb", "Nb", "Nb", "Nb", "Nb", "Nb", "Nb", "Nb", "Nb", "Nb", "Nb", "Nb", "Nb", "Nb", "Nb", "As", "As", "As", "As", "As", "As", "As", "As", "Nb", "Nb", "In", "In", "In", "In", "In", "As", "As", "In", "In", "In", "As", "As", "In", "In", "As", "In", "As", "As", "As", "In", "In", "In", "As", "In", "As", "In", "As", "In", "As", "In", "As", "In", "As", "In", "As", "In", "As", "In", "As", "In", "As", "In", "As", "In", "As", "In", "As", "In", "As", "In", "As", "In", "As", "In", "As", "In", "As", "In", "As", "In", "As", "In", "As", "In", "As", "In", "As", "In", "As", "As", "In", "In", "In", "As", "In", "As", "As", "In", "As", "As", "As", "As", "In", "In", "In", "In", "In", "In", "In", "In", "As", "As", "As", "As", "As", "As", "Nb", "Nb", "Nb", "Nb", "Nb", "Nb", "Nb", "Nb", "Nb", "In", "Nb", "As", "As", "Nb", "Nb", "Nb", "Nb", "Nb", "Nb", "Nb", "Nb", "Nb", "Nb", "Nb", "Nb", "Nb", "Nb", "Nb", "Nb", "Nb", "Nb", "Nb", "Nb", "Nb", "Nb", "Nb", "Nb", "Nb", "Nb", "Nb", "Nb", "Nb", "Nb", "Nb", "Nb", "Nb", "Nb", "Nb", "Nb", "Nb", "Nb", "Nb"], "cartesian_positions_angstrom": [[0.678, 6.941, -17.468], [-2.333, 6.413, -17.454], [0.073, 4.076, -17.431], [-4.681, 8.761, -17.503], [-6.015, 3.133, -17.478], [-8.308, 5.476, -17.456], [3.096, 4.537, -17.382], [-5.322, 5.964, -17.457], [-7.632, 8.29, -17.414], [-2.97, 3.606, -17.387], [-0.585, 1.282, -17.356], [-6.947, 11.126, -17.391], [-10.564, 7.828, -17.331], [1.879, 5.725, -15.342], [-0.61, 8.214, -15.3], [-1.102, 5.282, -15.23], [-3.462, 7.604, -15.22], [-6.518, 7.127, -15.231], [-7.186, 4.335, -15.173], [-5.811, 9.907, -15.162], [1.278, 2.974, -15.098], [-9.47, 6.658, -15.081], [-1.761, 2.471, -15.105], [-8.721, 9.455, -15.005], [-4.191, 4.836, -15.068], [-12.47, 6.262, -15.047], [0.709, 7.017, -13.496], [-4.154, 9.055, -13.23], [2.737, 4.513, -13.184], [-2.255, 6.374, -13.195], [-5.889, 5.569, -13.149], [-6.722, 11.318, -13.173], [-0.072, 1.866, -13.087], [-2.715, 3.887, -13.119], [-0.064, 4.452, -12.878], [-8.451, 5.418, -12.714], [-7.054, 8.313, -12.607], [-10.182, 7.923, -12.395], [-4.137, 6.962, -11.077], [3.095, 6.494, -11.116], [-0.398, 7.203, -10.942], [-8.604, 4.806, -10.055], [-0.0, 4.509, -10.003], [-6.406, 9.219, -9.927], [-10.696, 9.053, -9.795], [-2.246, 2.938, -9.774], [-8.639, 10.766, -9.636], [-4.35, 4.59, -9.71], [-6.602, 3.077, -9.688], [-8.612, 6.092, -7.656], [-6.487, 7.714, -7.647], [-0.03, 6.045, -7.626], [-10.793, 7.626, -7.554], [-2.186, 7.618, -7.52], [-2.198, 1.513, -7.506], [-8.652, 12.248, -7.49], [-4.366, 6.103, -7.54], [-6.478, 9.162, -5.399], [-8.638, 4.581, -5.399], [-6.478, 3.054, -5.399], [-4.319, 4.581, -5.399], [-10.797, 9.162, -5.399], [-8.638, 10.689, -5.399], [-2.16, 3.054, -5.399], [0.0, 4.581, -5.399], [-8.638, 6.108, -3.239], [-6.478, 7.635, -3.239], [-4.319, 6.108, -3.239], [-2.16, 7.635, -3.239], [-12.957, 6.108, -3.239], [-10.797, 7.635, -3.239], [0.0, 6.108, -3.239], [-2.16, 1.527, -3.239], [-6.478, 9.162, -1.08], [-8.638, 4.581, -1.08], [-6.478, 3.054, -1.08], [-4.319, 4.581, -1.08], [2.16, 3.054, -1.08], [-8.638, 10.689, -1.08], [-2.16, 3.054, -1.08], [0.0, 4.581, -1.08], [-8.638, 6.108, 1.08], [-6.478, 7.635, 1.08], [-4.319, 6.108, 1.08], [-2.16, 7.635, 1.08], [-12.957, 6.108, 1.08], [-10.797, 7.635, 1.08], [0.0, 6.108, 1.08], [-2.16, 1.527, 1.08], [-6.478, 9.162, 3.239], [-8.638, 4.581, 3.239], [-6.478, 3.054, 3.239], [-4.319, 4.581, 3.239], [-10.797, 9.162, 3.239], [-8.638, 10.689, 3.239], [-2.16, 3.054, 3.239], [0.0, 4.581, 3.239], [-8.638, 6.108, 5.399], [-6.478, 7.635, 5.399], [-4.319, 6.108, 5.399], [-2.16, 7.635, 5.399], [-12.957, 6.108, 5.399], [-10.797, 7.635, 5.399], [0.0, 6.108, 5.399], [-2.16, 1.527, 5.399], [0.055, 4.494, 7.451], [-2.191, 3.152, 7.477], [-6.411, 3.106, 7.505], [-6.595, 9.19, 7.53], [-8.66, 4.463, 7.498], [-10.74, 9.082, 7.604], [-4.319, 4.707, 7.654], [-8.697, 10.756, 7.65], [0.055, 6.071, 9.505], [-2.2, 1.628, 9.577], [-2.065, 7.646, 9.607], [-6.646, 7.661, 9.682], [-10.758, 7.406, 9.709], [-8.588, 5.897, 9.673], [-4.36, 6.3, 9.857], [4.19, 6.098, 9.934], [-1.533, 8.539, 12.018], [-2.746, 2.543, 11.999], [0.683, 5.192, 12.044], [-10.255, 8.373, 12.076], [-7.232, 8.364, 12.158], [3.412, 5.071, 12.303], [-2.317, 5.334, 12.446], [-5.157, 5.364, 12.403], [-8.188, 5.097, 12.394], [-0.041, 2.497, 12.604], [-4.418, 8.36, 12.503], [-6.272, 6.593, 14.356], [-1.513, 0.971, 14.277], [-6.953, 3.685, 14.346], [-3.963, 3.966, 14.271], [-3.319, 6.871, 14.343], [-8.704, 9.335, 14.387], [-0.937, 4.278, 14.443], [-5.602, 9.55, 14.428], [-9.162, 6.312, 14.4], [-0.288, 7.218, 14.498], [1.398, 2.06, 14.682], [-11.686, 5.586, 14.726], [1.882, 4.616, 15.039], [-5.059, 5.233, 16.6], [-2.79, 2.712, 16.551], [-8.002, 4.814, 16.68], [-7.366, 7.641, 16.711], [-4.389, 8.092, 16.669], [-2.122, 5.615, 16.617], [-0.433, 0.314, 16.74], [-1.488, 8.539, 16.737], [0.154, 3.185, 16.814], [-10.376, 7.041, 16.876], [-6.675, 10.354, 16.909], [0.82, 6.048, 16.909], [-9.741, 9.727, 17.058], [-3.933, 3.976, 18.865], [-3.234, 6.795, 18.885], [-6.17, 6.361, 18.946], [-6.877, 3.563, 18.937], [-5.486, 9.151, 19.042], [-8.488, 8.641, 19.1], [1.352, 2.066, 19.073], [-9.157, 5.866, 19.017], [-7.897, 11.49, 19.07], [2.034, 4.918, 19.098], [-0.996, 4.426, 18.938], [-1.677, 1.602, 18.954], [-0.334, 7.275, 18.98], [-5.068, 5.161, 21.181], [-4.403, 7.961, 21.258], [-7.358, 7.533, 21.296], [-8.034, 4.696, 21.27], [-6.687, 10.336, 21.323], [-9.721, 9.863, 21.316], [0.207, 3.249, 21.24], [-10.356, 7.045, 21.285], [-0.424, 0.44, 21.274], [0.875, 6.071, 21.274], [-2.121, 5.596, 21.189], [-2.773, 2.797, 21.163], [-1.424, 8.43, 21.19]]}}], "notes_on_the_results": {"notes": ["in cells 1 and 3 the two interfaces together are rich in the semiconductor's anions, as the search could choose among a face's endings and add atoms; a real contact with fewer to draw on could have another barrier", "at electron barriers under 0.11 eV the Fermi level is inside r²SCAN's own conduction band, whose electrons may hold the barrier up", "a negative interface energy may mean that the two crystals gain by reacting, or may come from where a free chemical potential was put in its range. The barrier is that of the arrangements found, and another search could give a different one", "the search could add or remove atoms at the chemical potentials given, as if from a reservoir, and the interface energy includes what that gained; had the two crystals been their only source, with pure elements left over, the same cells would give 0.16 J/m², or less if those elements reacted in turn"]}, "run_times": ["structure search with the learned potential PET-MAD, 6 runs (88 to 184 atoms): 493 to 1,131 s each on 16 vCPUs (AMD EPYC, Intel Xeon).", "r²SCAN relaxation in our DFT code, 2 runs (173 to 184 atoms): 213 to 256 s each on 60 vCPUs (Intel Xeon).", "r²SCAN single point in our DFT code (173 atoms): 454 s on 60 vCPUs (Intel Xeon).", "r²SCAN relaxation in our DFT code (160 atoms): 426 s on 16 vCPUs (AMD EPYC).", "r²SCAN single point in our DFT code, 2 runs (160 to 184 atoms): 164 to 278 s each on 60 vCPUs (Intel Xeon)."]}